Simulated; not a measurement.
{"material": "amorphous SiO₂/largely crystalline HfO₂ with an oxide layer of 75% C and 25% Lu", "family": "dipole layers between amorphous silica and largely crystalline hafnia", "design": {"dopant": "Lu", "codopant": "C", "share": 75}, "added_cations_1e14_per_cm2": {"C": 5.44, "Lu": 1.81}, "method": "Learned potentials made this structure. NEP89 quenched the two films, and PET-MAD relaxed them, and then, with every mass set to 25 u, melted the middle of the stack at 5000 K, held it at 3200 K for 4.5 ps, cooled it to 1400 K in 9 ps and then to 100 K, and relaxed it. r²SCAN at 500 eV (PAW, Γ point, dipole correction) then relaxed it for up to 12 steps, towards 0.12 eV/Å. Atoms tagged 0 stayed where the potentials put them, and those tagged 2 moved as one body. The undoped stacks' and crystalline oxides' values were calculated beforehand in the DFT code, with the same PAW files. A threshold shift is the vacuum step of a blank, which is the same stack with a layer of HfO₂, less this stack's. In trials with C alone, no chain of bonds joined the silica to the hafnia in 12 of 16 cells. The shift of such a cell is that of two separate faces with the oxide between them, and not of a bonded gate stack. About half of the carbon was free CO₂.", "check_against_measurements": "This method missed its check: for six elements, differences between mean shifts were 0.32 V off, where 0.25 was allowed and predicting no change gives 0.44. That supports a large change's direction, and not its size. The other quantities are unchecked. No measured shift was compared for C. No measured shift was compared for Lu.", "limits": "There is no silicon channel, gate metal or fixed charge, and the layer was put at the interface by hand. The potentials have no explicit long-range electrostatics. PET-MAD's energies favour large dipoles more than r²SCAN's do, so it probably exaggerates differences between layers. The slab's free faces can set its gap. The melt's height is fixed by an assumed volume for each oxide, which the added thickness mostly repeats.", "note": "This is one small glass. Its step scatters from glass to glass by 0.6 to 1.2 V, depending on the layer, so only the mean of many is a prediction. A state's shares are as the DFT code divides it among the atoms, and another division would give other shares.", "zero_of_the_shifts": "The blank only adds HfO₂ to HfO₂, which should shift nothing, yet its vacuum step lies 0.26 ± 0.05 V from that of the stack with no layer, for an unknown cause. So the zero of these shifts is unsure by about that much, and those from the blank were mostly more negative than the measured ones.", "threshold_shift_of_all_cells_V": {"mean": -0.466, "standard_error": 0.112, "cells": 119, "mean_from_the_stack_with_no_layer": -0.196}, "r2SCAN": {"vacuum_step_hafnia_less_silica_eV": -0.601, "slab_gap_eV": 4.562, "highest_filled_state_shares": {"Si": 0.08, "O": 0.92, "Hf": 0.0, "C": 0.0, "Lu": 0.0}, "lowest_empty_state_shares": {"Si": 0.0, "O": 0.41, "Hf": 0.59, "C": 0.0, "Lu": 0.0}, "threshold_shift_V": -0.818, "largest_force_left_eV_per_angstrom": 0.419, "dopants": {"C": {"effective_coordination_number": 2.39, "oxygen_bond_angstrom": 1.215, "share_of_its_oxygens_on_Si": 0.07, "share_of_its_oxygens_on_Hf": 0.33}, "Lu": {"effective_coordination_number": 4.9, "oxygen_bond_angstrom": 2.17, "share_of_its_oxygens_on_Si": 0.4, "share_of_its_oxygens_on_Hf": 0.4}}, "Si_O_Si_bridges": 45, "oxygens_on_one_Si": 5, "O_O_bonds": 0}, "structure_from_the_learned_potentials": {"cell_angstrom": [10.5, 10.5, 30.0], "elements": "Si O O Si Si Si Si O O Si Si O Si O O O O O O Si O O Si O O O O Si O Si O Si O O O O O O Si O O O Si O Si O Si Si O Si O Si Si O O Si O O O O O O O Si O Si O O O O O O O O O Hf Hf Hf O O O Hf O Hf O Hf O Hf Hf Hf O O O Hf O O Hf Hf O O Hf Hf O O O Hf O O Hf O O Hf O O O O O Hf Hf O O Hf O O Hf O O Hf Hf O O O O O O O O O O O Hf O O O C O O O Lu O O O C O O O C Lu O C O O O O O C C", "tags": "00011000001101010111011001100101111101110100111110001101111001001010101012121222221222212211211211212121112211121121212211221222211121121121112211111111111111111111111", "positions_angstrom": [[0.76, 0.581, 5.918], [4.452, 4.374, 8.084], [8.65, 3.185, 6.807], [4.694, 2.567, 13.103], [9.135, 4.748, 10.497], [4.683, 7.5, 6.618], [5.706, 1.906, 6.011], [0.191, 9.733, 6.625], [2.17, 0.05, 5.266], [8.631, 1.666, 6.218], [7.176, 6.746, 10.777], [4.578, 7.508, 10.3], [9.533, 9.768, 7.767], [1.795, 3.228, 12.287], [4.379, 6.017, 6.005], [7.923, 3.761, 10.899], [1.183, 1.844, 6.843], [1.894, 0.099, 10.957], [10.343, 4.408, 11.491], [9.844, 0.505, 13.369], [5.341, 3.475, 5.746], [5.617, 9.907, 9.227], [6.946, 4.12, 12.153], [3.704, 10.429, 7.521], [3.813, 7.754, 7.973], [4.41, 9.76, 11.494], [9.736, 8.036, 16.964], [9.352, 4.511, 7.411], [2.787, 3.875, 6.107], [2.911, 4.354, 12.083], [4.206, 8.718, 5.627], [0.286, 2.892, 11.847], [10.279, 10.049, 9.227], [7.541, 4.047, 13.626], [10.028, 2.172, 13.073], [8.451, 0.564, 14.194], [7.197, 1.58, 5.468], [6.77, 8.296, 11.165], [3.238, 4.324, 9.155], [6.394, 5.633, 11.696], [8.646, 0.603, 7.46], [3.717, 1.442, 12.509], [1.56, 3.396, 7.055], [2.054, 3.38, 8.6], [3.265, 7.26, 9.399], [3.669, 4.034, 10.673], [1.524, 7.178, 11.691], [3.431, 0.534, 11.195], [2.626, 5.812, 9.162], [7.62, 7.162, 7.766], [9.89, 1.242, 5.225], [4.726, 0.668, 8.551], [5.396, 8.912, 10.521], [0.17, 1.935, 10.53], [8.622, 8.436, 7.763], [0.28, 0.295, 10.598], [6.942, 6.701, 9.159], [3.955, 1.294, 9.826], [5.902, 2.846, 12.097], [9.582, 4.357, 9.007], [0.354, 4.46, 6.776], [0.412, 7.713, 12.554], [4.675, 0.869, 5.291], [4.265, 4.461, 6.46], [9.854, 10.358, 11.852], [3.661, 10.243, 5.896], [2.448, 5.907, 12.092], [8.454, 5.859, 7.182], [2.045, 7.881, 10.318], [5.608, 1.663, 7.628], [8.752, 6.304, 10.813], [6.298, 7.531, 6.879], [10.251, 3.615, 19.073], [6.61, 1.644, 24.773], [5.115, 10.421, 19.044], [5.172, 1.643, 23.247], [6.109, 1.754, 18.542], [10.427, 5.139, 23.243], [6.284, 10.392, 22.96], [9.054, 5.138, 24.711], [3.758, 6.899, 22.768], [10.422, 1.643, 23.244], [3.501, 5.103, 15.904], [5.169, 8.645, 23.253], [3.756, 10.396, 22.765], [7.757, 10.392, 24.345], [9.016, 3.383, 22.76], [3.527, 6.923, 20.56], [7.76, 6.891, 24.345], [7.76, 3.388, 24.343], [10.044, 7.089, 19.003], [4.816, 2.015, 16.805], [3.798, 8.648, 24.725], [8.714, 6.93, 20.667], [2.447, 4.863, 20.46], [9.01, 6.893, 22.76], [1.106, 8.759, 19.179], [8.982, 10.306, 20.671], [1.358, 8.644, 24.772], [10.217, 5.301, 21.024], [2.507, 6.893, 24.35], [8.998, 3.459, 20.553], [6.293, 3.392, 22.952], [9.774, 1.642, 21.114], [7.701, 5.136, 21.016], [3.648, 3.221, 20.637], [1.043, 3.391, 22.952], [6.615, 5.139, 24.773], [8.5, 10.375, 17.504], [3.747, 0.74, 15.328], [9.938, 9.985, 18.94], [2.509, 3.391, 24.346], [7.09, 9.037, 17.57], [4.878, 3.464, 19.043], [1.036, 6.893, 22.959], [7.622, 8.695, 20.648], [1.034, 10.394, 22.959], [6.237, 5.052, 19.617], [2.505, 10.394, 24.349], [9.05, 8.643, 24.715], [4.936, 8.566, 21.053], [3.845, 0.013, 20.624], [3.8, 1.644, 24.721], [3.765, 3.39, 22.764], [0.837, 5.233, 19.264], [6.285, 6.894, 22.961], [1.363, 5.14, 24.772], [10.421, 8.644, 23.245], [5.176, 5.14, 23.248], [7.344, 3.258, 19.36], [4.924, 5.178, 21.135], [2.287, 4.308, 17.702], [9.006, 10.394, 22.758], [2.506, 8.95, 20.578], [10.168, 0.924, 16.663], [6.61, 8.642, 24.775], [10.186, 8.601, 21.121], [7.372, 6.684, 19.095], [1.357, 1.646, 24.774], [5.072, 1.673, 21.15], [6.177, 8.451, 19.215], [1.916, 9.514, 17.646], [3.804, 5.142, 24.717], [9.05, 1.638, 24.718], [2.888, 4.704, 16.785], [2.064, 6.943, 19.122], [0.584, 10.444, 14.199], [5.332, 2.156, 14.626], [7.892, 2.427, 14.944], [7.126, 4.684, 16.427], [9.701, 3.005, 15.947], [2.98, 8.382, 14.798], [0.054, 2.13, 16.244], [1.307, 2.264, 16.116], [7.856, 6.584, 15.313], [7.334, 1.456, 16.936], [4.053, 7.986, 15.02], [1.729, 0.103, 15.873], [0.035, 5.918, 17.222], [10.048, 7.022, 17.57], [3.941, 3.998, 13.29], [5.113, 7.596, 15.248], [2.647, 1.571, 20.246], [7.701, 0.605, 19.303], [4.882, 6.8, 19.088], [7.494, 5.637, 15.843], [4.584, 1.598, 15.65]]}, "structure_after_r2SCAN": {"cell_angstrom": [10.5, 10.5, 30.0], "elements": "Si O O Si Si Si Si O O Si Si O Si O O O O O O Si O O Si O O O O Si O Si O Si O O O O O O Si O O O Si O Si O Si Si O Si O Si Si O O Si O O O O O O O Si O Si O O O O O O O O O Hf Hf Hf O O O Hf O Hf O Hf O Hf Hf Hf O O O Hf O O Hf Hf O O Hf Hf O O O Hf O O Hf O O Hf O O O O O Hf Hf O O Hf O O Hf O O Hf Hf O O O O O O O O O O O Hf O O O C O O O Lu O O O C O O O C Lu O C O O O O O C C", "tags": "00011000001101010111011001100101111101110100111110001101111001001010101012121222221222212211211211212121112211121121212211221222211121121121112211111111111111111111111", "positions_angstrom": [[0.76, 0.581, 5.918], [4.452, 4.374, 8.084], [8.65, 3.185, 6.807], [4.762, 2.642, 12.965], [9.135, 4.818, 10.47], [4.683, 7.5, 6.618], [5.706, 1.906, 6.011], [0.191, 9.733, 6.625], [2.17, 0.05, 5.266], [8.631, 1.666, 6.218], [7.204, 6.839, 10.754], [4.581, 7.541, 10.304], [9.533, 9.768, 7.767], [1.743, 3.241, 12.338], [4.379, 6.017, 6.005], [7.886, 3.874, 10.802], [1.183, 1.844, 6.843], [1.898, 0.119, 10.93], [10.303, 4.428, 11.491], [10.086, 0.49, 13.436], [5.341, 3.475, 5.746], [5.617, 9.921, 9.215], [6.902, 4.258, 12.032], [3.704, 10.429, 7.521], [3.813, 7.754, 7.973], [4.402, 9.79, 11.484], [10.123, 8.664, 16.302], [9.352, 4.511, 7.411], [2.787, 3.875, 6.107], [2.868, 4.363, 12.099], [4.206, 8.718, 5.627], [0.258, 2.921, 11.831], [10.252, 10.049, 9.25], [7.55, 4.261, 13.479], [9.934, 2.185, 13.042], [8.868, 0.498, 14.52], [7.197, 1.58, 5.468], [6.796, 8.381, 11.133], [3.23, 4.334, 9.152], [6.352, 5.758, 11.622], [8.646, 0.603, 7.46], [3.753, 1.513, 12.44], [1.56, 3.396, 7.055], [2.054, 3.38, 8.6], [3.27, 7.272, 9.404], [3.597, 4.028, 10.678], [1.582, 7.258, 11.745], [3.431, 0.563, 11.174], [2.631, 5.826, 9.155], [7.62, 7.162, 7.766], [9.89, 1.242, 5.225], [4.726, 0.668, 8.551], [5.391, 8.948, 10.517], [0.144, 1.931, 10.549], [8.622, 8.436, 7.763], [0.284, 0.29, 10.614], [6.946, 6.731, 9.154], [3.946, 1.313, 9.801], [5.884, 2.992, 11.896], [9.582, 4.357, 9.007], [0.354, 4.46, 6.776], [0.563, 7.878, 12.664], [4.675, 0.869, 5.291], [4.265, 4.461, 6.46], [9.918, 10.357, 11.927], [3.661, 10.243, 5.896], [2.408, 5.913, 12.089], [8.454, 5.859, 7.182], [2.05, 7.897, 10.32], [5.608, 1.663, 7.628], [8.782, 6.382, 10.794], [6.298, 7.531, 6.879], [10.639, 4.307, 18.402], [7.03, 2.284, 24.145], [5.429, 10.972, 18.475], [5.592, 2.283, 22.619], [6.454, 2.313, 18.15], [10.847, 5.778, 22.615], [6.704, 11.032, 22.332], [9.474, 5.777, 24.083], [4.178, 7.538, 22.14], [10.842, 2.282, 22.616], [3.979, 5.775, 15.363], [5.589, 9.284, 22.625], [4.176, 11.036, 22.136], [8.177, 11.031, 23.717], [9.436, 4.023, 22.132], [3.947, 7.537, 19.981], [8.18, 7.53, 23.717], [8.18, 4.028, 23.715], [10.434, 7.695, 18.354], [5.061, 2.474, 16.494], [4.218, 9.288, 24.097], [9.106, 7.543, 20.043], [2.856, 5.525, 19.85], [9.43, 7.533, 22.132], [1.457, 9.342, 18.825], [9.351, 10.945, 20.022], [1.778, 9.283, 24.144], [10.652, 5.95, 20.397], [2.927, 7.533, 23.721], [9.432, 4.096, 19.926], [6.713, 4.031, 22.324], [10.188, 2.271, 20.458], [8.123, 5.762, 20.384], [4.044, 3.87, 20.044], [1.463, 4.03, 22.324], [7.035, 5.779, 24.145], [8.826, 10.845, 16.769], [4.076, 0.95, 15.218], [10.236, 10.48, 18.27], [2.929, 4.03, 23.718], [7.392, 9.61, 16.971], [5.276, 4.108, 18.474], [1.456, 7.532, 22.331], [8.034, 9.288, 20.116], [1.454, 11.034, 22.33], [6.655, 5.668, 18.976], [2.925, 11.034, 23.721], [9.47, 9.282, 24.087], [5.326, 9.199, 20.458], [4.085, 0.615, 19.973], [4.22, 2.283, 24.093], [4.185, 4.029, 22.136], [1.262, 5.885, 18.642], [6.705, 7.533, 22.333], [1.783, 5.78, 24.144], [10.841, 9.283, 22.617], [5.596, 5.78, 22.62], [7.752, 3.831, 18.834], [5.349, 5.817, 20.515], [2.768, 4.943, 17.152], [9.426, 11.033, 22.13], [2.853, 9.46, 20.242], [10.525, 1.801, 16.328], [7.03, 9.282, 24.147], [10.606, 9.245, 20.501], [7.772, 7.334, 18.503], [1.777, 2.286, 24.146], [5.466, 2.262, 20.466], [6.558, 9.1, 18.691], [2.492, 10.526, 17.704], [4.224, 5.781, 24.089], [9.47, 2.277, 24.09], [3.37, 5.359, 16.243], [2.475, 7.622, 18.516], [0.984, 10.719, 14.08], [5.608, 2.27, 14.348], [8.401, 2.767, 14.646], [6.996, 5.507, 16.462], [10.122, 3.809, 15.416], [2.959, 8.918, 15.174], [0.461, 2.933, 15.79], [1.717, 2.994, 15.602], [7.828, 7.106, 14.999], [7.634, 2.028, 16.48], [4.094, 8.663, 15.276], [2.015, 0.767, 15.815], [0.596, 6.632, 16.568], [10.507, 7.676, 16.924], [3.951, 4.021, 13.254], [5.212, 8.396, 15.372], [2.971, 2.255, 19.748], [7.991, 1.11, 18.774], [5.278, 7.454, 18.493], [7.417, 6.322, 15.726], [4.891, 1.865, 15.43]]}, "run_times": ["melt and quench of 2 cells with the learned potential PET-MAD, 64 runs (167 atoms): 2,391 to 5,762 s each on 4 vCPUs (AMD EPYC, Intel Xeon).", "r²SCAN relaxation, 122 runs (167 atoms): 195 to 1,183 s each on 16 vCPUs (AMD EPYC, Intel Xeon).", "HSE06 single point, 4 runs (167 atoms): 502 to 599 s each on 16 vCPUs (AMD EPYC).", "r²SCAN relaxation (167 atoms): 534 s on 16 vCPUs (AMD EPYC)."]}